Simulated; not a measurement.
{"formula": "Rb3USn2S6", "space_group": "C2/m", "property": "relaxed structure and formation energy", "method": {"name": "r²SCAN+rVV10", "program": "dft", "known_error": "On compounds of Pa to Cm in our tests, with or without rVV10, it missed over 50 measured formation enthalpies by 0.07 to 0.08 eV per atom and 147 volumes by 2.2% on average. Its competing phases and elements may have used any of our builds. Put on one zero, their energies agreed within 0.13 meV per atom in nine of ten, but about one magnetic run in fifty ended in another state."}, "notes": ["A learned potential took the relaxation's first steps, and DFT finished it. No distortion of lower symmetry was looked for, except any that an order of spins or orbitals brings, so the crystal may be unstable against one.", "The values with spin–orbit coupling rest on a further run, with no atom moved and the spins started along c. All the others leave it out. With Pa to Cm we haven't tested the coupling's effect on the formation energy against measurement, and it can differ much between functionals and between programs.", "The hull is built from a list of measured and predicted phases of these elements, in the same method. Most of those were relaxed by a learned potential and then loosely by DFT, which in a few left the potential's cell as it was.", "In our tests the cohesive energies of Th to Cm missed by up to 1 eV per atom.", "A label such as Rb1 counts that element's sites, in the structure's order.", "The formation energy is relative to bcc Rb, α-U, grey Sn and orthorhombic S₈.", "Our list of phases has no other structure of this formula, so none was compared.", "A partly filled 5f shell has several states in r²SCAN, and a calculation can end in one that is up to 0.1 eV per atom above the lowest, with another gap and another ranking of the magnetic orders.", "The moments on uranium are the spins alone, without the orbital moment, which opposes the spin and is usually as large or larger. The real moments on uranium, and their order, may be quite different, or they may vanish.", "Uranium has no stable isotope, so this crystal is radioactive.", "Its gap is called direct or indirect in the zone of the magnetic cell, which is twice as large as the crystal's primitive cell and folds its bands. r²SCAN puts the filled 5f levels of uranium too high and the empty ones too low, so the real gap may be much wider than r²SCAN's.", "With spin–orbit coupling a gap in r²SCAN+rVV10 is usually too narrow, so it needn't be nearer the real one than the gap without.", "r²SCAN+rVV10 can choose the wrong magnetic order, or give one to a crystal that really has none."], "values": {"formation_energy_eV_per_atom": -1.259, "energy_above_hull_meV_per_atom": 5, "cohesive_energy_eV_per_atom": 4.08, "band_gap_eV": 1.07, "gap_is_direct": false, "least_direct_gap_eV": 1.09, "density_g_per_cm3": 4.55, "volume_Å3_per_atom": 28.1, "magnetic_order": "antiferromagnetic", "kind_of_order_is_decided_in_this_method": true, "net_moment_μB_per_formula_unit": 0.0, "formation_energy_with_spin_orbit_eV_per_atom": -1.262, "band_gap_with_spin_orbit_eV": 0.92, "dimensions_of_bonding": 3, "is_polar": false, "nearest_neighbours_Å": {"U–S": 2.65, "Sn–S": 2.89, "Rb–S": 3.26}, "neighbours": {"Rb1": "6 S (4 at 3.26 and 2 at 3.44 Å) [RbS₆ octahedron, angles 73 to 107°]", "Rb2": "6 S (2 at 3.26, 2 at 3.32 and 2 at 3.38 Å) [RbS₆ octahedron, angles 72 to 104°]", "U": "6 S at 2.65 Å [US₆ octahedron, angles 86 to 94°]", "Sn": "6 S (2 at 2.89 and 4 at 2.90 Å) [SnS₆ octahedron, angles 77 to 98°]", "S1": "1 U at 2.65 Å, 2 Sn at 2.90 Å and 3 Rb (2 at 3.32 and 1 at 3.44 Å)", "S2": "1 U at 2.65 Å, 2 Sn at 2.89 and 2.90 Å and 3 Rb (2 at 3.26 and 1 at 3.38 Å)"}, "lowest_mixture_of_other_formulas": [{"formula": "Rb2US3", "space_group": "C2/m", "share_of_atoms": 0.5, "formation_energy_eV_per_atom": -1.705, "structure_is_by_analogy": true}, {"formula": "RbSnS2", "space_group": "Pnma", "share_of_atoms": 0.333, "formation_energy_eV_per_atom": -0.974, "structure_is_from": "Alexandria"}, {"formula": "SnS", "space_group": "Pnma", "share_of_atoms": 0.167, "formation_energy_eV_per_atom": -0.522, "structure_is_from": "the Materials Project"}], "energy_above_that_mixture_meV_per_atom": 5}, "structure": {"cell": {"a": 7.264, "b": 12.543, "c": 7.78, "beta": 107.93}, "sites": [["Rb", "2a", 0, 0, 0], ["Rb", "4g", 0, 0.3232, 0], ["U", "2d", 0, 0.5, 0.5], ["Sn", "4h", 0, 0.1653, 0.5], ["S", "4i", 0.2593, 0, 0.6965], ["S", "8j", 0.2176, 0.3462, 0.6922]], "relaxed_in": "r²SCAN+rVV10", "before_relaxation": {"source": "a calculated one from the Alexandria database", "space_group": "C2/m", "cell": {"a": 7.336, "b": 12.687, "c": 7.891, "beta": 107.99}, "sites": [["Rb", "2a", 0, 0, 0], ["Rb", "4g", 0, 0.3253, 0], ["U", "2d", 0, 0.5, 0.5], ["Sn", "4h", 0, 0.1655, 0.5], ["S", "4i", 0.2602, 0, 0.6932], ["S", "8j", 0.2162, 0.3474, 0.691]]}}, "notes_on_the_results": {"notes": ["Through its 6 S, U shares edges with 6 Sn. Through its 6 S, Sn shares edges with 3 U and 3 Sn. That count leaves out Rb."]}, "run_times": {"relaxation_and_ground_state": ["The learned potential PET-OMat, first guess at the structure, which DFT may not use (12 atoms): 12 s on 4 vCPUs (AMD EPYC).", "r²SCAN+rVV10 single point, 7 runs (12 atoms): from 11 s (30 k-points, light settings) to 22 s (30 k-points, spin-polarised) on 4 vCPUs (Intel Xeon), summing to 1.9 min.", "r²SCAN+rVV10 single point, 5 runs (24 atoms, spin-polarised, light settings): from 8 s to 15 s (both of those: 18 k-points) on 16 vCPUs, summing to 56 s.", "r²SCAN+rVV10 relaxation, 4 runs (spin-polarised): from 35 s (12 atoms, 5×5×5 k-mesh, 2 steps) to 2.1 min (24 atoms, 90 k-points, 2 steps) on 16 vCPUs, summing to 5.2 min.", "r²SCAN+rVV10 single point with band energies, 3 runs (24 atoms, spin-polarised): from 13 s (12 k-points, bands at 12 k-points) to 80 s (90 k-points, bands at 95 k-points) on 16 vCPUs (AMD EPYC), summing to 2.6 min.", "r²SCAN+rVV10+SOC single point with band energies, 2 runs (24 atoms, 12 k-points): 71 s (bands at 12 k-points) and 92 s (with a search for the band edges over many further k-points) on 16 vCPUs (Intel Xeon).", "Together these used 3.2 vCPU-hours."]}}